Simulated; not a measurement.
{"formula": "MgSn3", "space_group": "Pm-3m", "property": "orbital make-up of the electronic states", "method": {"name": "r²SCAN, with Löwdin's projections of the states", "program": "our DFT code", "known_error": "In our tests on 61 crystals, our DFT code and VASP agreed within 0.05 eV on a centre and 1 point on a share nine times in ten, but another choice of orbitals often changes a share by 10 to 60% of itself, and typically moves a centre by 0.1 eV, or by 0.3 for an early metal's d and 0.7 for a metal's p."}, "notes": ["Our DFT code projects the states on free atoms' orbitals, made orthogonal by Löwdin's method, and our own script averages over energy, so counts and shares are approximate.", "A shell's centre is the mean energy of the middle 80% of its filled states, over all its element's atoms, and its marks are the means around their 10% and 90% points. Its count includes its share of the bonds, so a formally empty shell has one too.", "Energies are from the Fermi level, and states are counted down to −17 eV. A shell may have gaps between its marks, so its centre is a mean and needn't be a level. Weight in a distant band can pull a mark far out, and the centre too.", "Densities of states are of both spins, and are converged to about 5%, except beside narrow peaks and in dips. Those at the Fermi level are averaged over about 0.1 eV, so beside a steep edge they take in its tail.", "The rest of the states lies in shells that aren't named, such as most elements' outer s, or in no orbital, as between the atoms. Most metals' empty p shells aren't projected on, so their neighbours' counts and shares take in part of that weight.", "These states are calculated without spin–orbit coupling, which would split Sn 5p.", "The remaining notes are on the crystal's structure and ground state.", "r²SCAN puts grey tin, the reference for Sn, about 0.1 eV per atom too far below white tin, the metal (against the real difference in Mehl et al., arXiv:2010.07168). So a metal's formation energy can be about 0.1 eV too high for each Sn atom, as our fit to measured intermetallics also finds, with a wide scatter. That changes its energy above the hull only where elemental Sn is a competing phase."], "values": {"filled_shells": {"Sn 5s": {"electrons_per_atom": 1.7, "centre_eV": -6.7, "lower_mark_eV": -10.1, "upper_mark_eV": -1.7}, "Sn 5p": {"electrons_per_atom": 2.6, "centre_eV": -3.32, "lower_mark_eV": -8.2, "upper_mark_eV": -0.6}}, "states_at_the_fermi_level_per_eV_per_atom": 0.34, "mean_states_per_eV_per_atom_in_ranges_from_the_fermi_level": {"−1.5 to 0 eV": 0.46, "−0.3 to 0 eV": 0.46, "0 to 0.3 eV": 0.27, "0 to 1.5 eV": 0.5}, "shares_at_the_fermi_level_percent": {"Sn 5p": 69, "Sn 5s": 12, "the rest": 19}, "states_at_the_fermi_level_per_eV_per_atom_of_its_element": {"Sn 5s": 0.055, "Sn 5p": 0.31}}, "structure": {"cell": {"a": 4.672}, "sites": [["Mg", "1a", 0, 0, 0], ["Sn", "3c", 0, 0.5, 0.5]], "relaxed_in": "r²SCAN", "starting_structure": "a calculated one from the Materials Project"}, "ground_state": {"method": "r²SCAN", "program": "our DFT code", "energy_above_hull_meV_per_atom": 186, "magnetic_order": "none"}, "notes_on_the_results": {"notes": ["Within 1.5 eV of the Fermi level the density of states, per eV and atom and averaged over about 0.1 eV, is highest (0.67) at +1.40 eV. Within 1.5 eV of the Fermi level it is lowest (0.26) at +0.15 eV."]}, "run_times": {"this_property": ["Our DFT code, r²SCAN single point with density of states (4 atoms, 8×8×8 k-mesh, 14×14×14 k-mesh for the density of states): 15 s on 4 vCPUs (AMD EPYC)."]}}